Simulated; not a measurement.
{"formula": "YFeCoP2", "space_group": "I-4m2", "property": "Bader charges", "method": {"name": "r²SCAN, with Bader's analysis of the density", "program": "our DFT code", "known_error": "In our tests on over 100 crystals, our DFT code's and VASP's mean charges of an element differed by 0.01 e in the median, and by about 0.3 e at most, in perchlorates, where our DFT code's match a calculation with all the electrons."}, "notes": ["A Bader charge is not an oxidation state: in a salt it's usually smaller, and in an alloy it also counts how the atoms share the space.", "Our own script averages the atoms' charges, and gives any maximum of the density on a bond between two like atoms of a non-metal or metalloid to those atoms.", "Electrons between the atoms, as in an electride, count as an atom's unless the density has a maximum there.", "The remaining notes are on the crystal's structure and ground state.", "r²SCAN puts the magnetic metals Cr, Fe and Co too low in energy beside many of their compounds, so one that has been made can seem unstable, most of all where that element is among its competing phases.", "r²SCAN can give a metal moments that are too large, or that the real one lacks, and can choose the wrong order."], "values": {"mean_charges_e": {"Y": 1.72, "Fe": 0.17, "Co": -0.08, "P": -0.9}, "mean_basin_volumes_Å3": {"Y": 13.8, "Fe": 11.1, "Co": 11.5, "P": 16.6}}, "structure": {"cell": {"a": 3.843, "c": 9.416}, "sites": [["Y", "2a", 0, 0, 0], ["Fe", "2c", 0, 0.5, 0.25], ["Co", "2d", 0, 0.5, 0.75], ["P", "4e", 0, 0, 0.3675]], "relaxed_in": "r²SCAN", "starting_structure": "a calculated one from the Open Quantum Materials Database"}, "ground_state": {"method": "r²SCAN", "program": "our DFT code", "energy_above_hull_meV_per_atom": 64, "magnetic_order": "antiferromagnetic"}, "run_times": {"this_property": ["Our DFT code, r²SCAN single point with Bader charges (20 atoms, 392 k-points, spin-polarised): 59 s on 16 vCPUs (AMD EPYC)."]}}